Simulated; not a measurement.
{"step": "CCN* → C2* + N*", "face": "θ-CuAl₂(001)", "about": "Part of a survey of atoms and small clusters of C, B, Si and P, some with N or O, which a precursor or co-reactant might leave in the thermal atomic layer deposition of CuAl2 on itself. The slab was cut from the crystal at rev-vdW-DF2's lattice (a = 6.044, c = 4.870 Å), and is 7.1 Å thick, with its lowest 55% of atoms held and Al outermost. In rev-vdW-DF2 it had the lowest surface energy of 29 endings of 9 low-index faces that aren't polar, each in its smallest cell, at chemical potentials midway between those of the film's equilibria with its two neighbouring solids. In rev-vdW-DF2's tests of this slab with Cl, CO and an adatom, a finer k-mesh than the energies' moved an energy of adsorption by up to 0.07 eV (5.8%), a wider cell (where the site was the same) by 0.02 eV (1.8%), and more held layers by 0.10 eV (8.0%), where the percentages are of those energies' mean size. The film is taken to be this form of the crystal, though it may grow in another, or be amorphous.", "method": "Plane-wave PAW DFT in our DFT code. rev-vdW-DF2 made the structures and vibrations, from starts that learned potentials proposed, and r²SCAN+rVV10, optB88-vdW and RPBE are single points on those structures. optB88-vdW is close kin to rev-vdW-DF2, so their agreement shows little, and RPBE has no dispersion, so it binds large fragments too weakly. A star marks what is adsorbed. Each fragment is alone in its cell on a clean face, where a film that grows is crowded and rough. Energies are electronic, with no zero-point energy unless they say so. The slab is Al64Cu24, with its lowest 48 atoms held, in a cell of 1.46 nm² by 22.5 Å, with a dipole correction. Its k-mesh is 3×3 for structures and 3×3 for energies, which are extrapolated from a Gaussian smearing of 0.2 eV. Each energy had a search for lower electronic states. rev-vdW-DF2's also tested for a magnet, and the other methods have spin only where it found one. Wavenumbers are with the slab held still, so by the reduced mass the stretch of a bond to one of its atoms is too low, by up to about half where that atom is much the lighter. Reactants and products are each at their lowest found, and apart, from runs that aren't among those timed here. Atoms count as bonded within 1.22 times the sum of their covalent radii plus 0.1 Å, and hollows of different stacking aren't told apart.", "search": "The learned potential PET-MAD began 18 scans and 40 guesses with the bonds half made, and refined the lowest, which it also tried at 24 other places. Another learned potential climbed from 32 copies of the lowest tops. DFT tried 4 of the lowest paths, and a lower one may exist. Moves between sites and conformers are taken to be faster than the step. One calculator jumped between all these structures, which is the likely cause of any warning on its trajectory's energy.", "known_errors": ["Against 15 barriers of small molecules on Ru, Rh, Ir and NiAl, derived from measurements (three are those of functionals that match molecular beams, one of them RPBE), the mean absolute error was 0.41 eV (46% of the mean size) in rev-vdW-DF2, 0.50 (55%) in r²SCAN+rVV10, 0.35 (39%) in optB88-vdW and 0.16 (18%) in RPBE. On average rev-vdW-DF2 put the 7 from the gas 0.56 eV (77%) too low, the 5 splittings on the surface 0.29 eV (31%) too low and the 3 recombinations 0.28 eV (22%) too high. In rev-vdW-DF2, 29 differences between them of over 0.2 eV (0.87 on average) were 58% off, and 86% had the right sign. So rev-vdW-DF2 missed our pass mark (0.2 eV and 25%, with differences under 50% off and 85% right in sign). RPBE met it. Trends between faces are barely tested. No measured case had a halogen, a precursor or a large ligand, or was on Mo or a silicide.", "No measured case had B, Si, P, a bare cluster or a C–C scission, and the error in an energy of formation grows with each atom.", "A random 162 steps were searched again on PET-MAD alone, about three times as hard and from another seed. In rev-vdW-DF2 its top was over 0.1 eV lower (about 14% of a typical barrier) in 24, and that much higher in 11. Only 10 of the lower ones were converged saddles that lead to the products, and those were at most 0.5 eV lower.", "As a test of the program alone, VASP made r²SCAN+rVV10 single points on the same structures for 1099 steps of smaller fragments without spin. Its barriers differed from our DFT code's by a mean 0.004 eV (0.6% of their mean size), and by at most 0.03."], "outcome": "The top is a saddle that was converged on DFT's forces, with a negative curvature along its mode. DFT relaxations from its two sides gave the structures before and after it. Those could stop at 0.05 eV/Å, so either may be a shelf and no true minimum.", "top_above_the_reactants_eV": {"rev-vdW-DF2": 1.8, "r²SCAN+rVV10": 1.83, "optB88-vdW": 1.76, "RPBE": 2.06, "range": "0.30 eV, 16% of their mean size (0.07 eV without RPBE)"}, "reaction_energy_eV": {"rev-vdW-DF2": -0.15, "r²SCAN+rVV10": -0.1, "optB88-vdW": -0.25, "RPBE": 0.1, "range": "0.35 eV, 233% of their mean size (0.15 eV without RPBE)", "signs": "differ, but only by RPBE's"}, "rates": {"about": "By transition-state theory, at kT/h over the highest in free energy of the top and the two sides, with no tunnelling, diffusion or count of equivalent paths. Where two fragments meet, a constant is per site, and is to be multiplied by both coverages. The adsorbate's atoms vibrate harmonically on a rigid slab, with imaginary modes and those under 50 cm⁻¹ raised to that, which understates the entropy of what is loosely bound.", "°C": [200, 300, 400], "forward": {"rev-vdW-DF2_zero_point_change_to_the_top_eV": -0.08, "rev-vdW-DF2_prefactor_over_the_top_at_300_°C_per_s": "6.1e+12", "log10_rate_constant_per_s": {"rev-vdW-DF2": [-5.6, -2.4, -0.1], "r²SCAN+rVV10": [-5.9, -2.6, -0.3], "optB88-vdW": [-5.2, -2.0, 0.2], "RPBE": [-8.4, -4.7, -2.0], "range": [3.2, 2.7, 2.2], "range_without_RPBE": [0.7, 0.6, 0.5]}}, "backward": {"rev-vdW-DF2_zero_point_change_to_the_top_eV": -0.03, "rev-vdW-DF2_prefactor_over_the_top_at_300_°C_per_s": "1.8e+13", "log10_rate_constant_per_s": {"rev-vdW-DF2": [-7.3, -3.6, -1.1], "r²SCAN+rVV10": [-7.0, -3.4, -0.9], "optB88-vdW": [-8.0, -4.2, -1.6], "RPBE": [-7.4, -3.8, -1.2], "range": [1.0, 0.8, 0.7], "range_without_RPBE": [1.0, 0.8, 0.7]}}}, "in_rev-vdW-DF2": {"apart": {"CCN*": "C to 3 Al; N to 1 Al", "C2*": "C to 2 Al and 1 Cu (×2)", "N*": "N to 3 Al"}, "along_the_path": {"before": {"eV_against_the_top_on_the_structures_mesh": -1.11, "parting_C2–N3_Å": 1.39, "bonded": "C to 2 Al and 1 Cu (×2); N to 2 Al"}, "top": {"eV_against_the_top_on_the_structures_mesh": 0.0, "parting_C2–N3_Å": 2.12, "bonded": "C to 2 Al and 1 Cu; C to 1 Al and 1 Cu; N to 2 Al"}, "after": {"eV_against_the_top_on_the_structures_mesh": -1.32, "parting_C2–N3_Å": 2.92, "bonded": "C to 2 Al and 1 Cu (×2); N to 3 Al"}}, "at_the_top": {"bonds_to_the_slab_Å": {"C1–Al(s)": [2.02, 2.09], "C1–Cu(s)": [2.11], "C2–Al(s)": [1.92], "C2–Cu(s)": [2.14], "N3–Al(s)": [1.79, 1.84]}, "own_bonds_Å": {"C1–C2": 1.34}, "bader_charge_e": -3.86, "bader_charges_e": {"C1": -1.25, "C2": -0.74, "N3": -1.88}, "work_function_eV": {"clean": 4.06, "with_it": 4.29}, "d_band_centre_of_the_bonded_atoms_when_clean_eV": -3.8, "largest_move_of_a_slab_atom_Å": 0.59, "wavenumbers_cm-1": "239i 161 330 411 420 475 552 665 1427", "structure_Å": "C1 0.00 0.00 0.89; C2 -0.86 -1.02 0.90; N3 -0.29 -3.05 1.11; Cu(s) -0.21 -0.65 -1.11; Al(s) -1.02 1.66 0.13; Al(s) 1.86 0.39 0.21; Al(s) -2.51 -1.77 0.26; Al(s) -1.03 -4.35 0.05; Al(s) 1.23 -2.60 0.27"}}, "run_times": ["a search for a fragment's poses with the learned potential PET-MAD (91 atoms): 351 s on 16 vCPUs (Intel Xeon).", "a search for a step's saddles with the learned potential PET-MAD (91 atoms): 495 s on 16 vCPUs (AMD EPYC).", "rev-vdW-DF2 search for a saddle and its ends in our DFT code, with the learned potential PET-MAD choosing the steps, 2 runs (91 atoms): 440 to 1,418 s each on 16 vCPUs (AMD EPYC).", "rev-vdW-DF2 relaxation of a slab in our DFT code (88 atoms): 45 s on 16 vCPUs (AMD EPYC).", "rev-vdW-DF2 single point on a slab in our DFT code, with a search for lower electronic states, 3 runs (88 to 91 atoms): 23 to 468 s each on 16 vCPUs (AMD EPYC, Intel Xeon).", "r²SCAN+rVV10 single point on a slab in our DFT code, with a search for lower electronic states, 2 runs (88 to 91 atoms): 96 to 132 s each on 16 vCPUs (AMD EPYC).", "optB88-vdW single point on a slab in our DFT code, with a search for lower electronic states, 2 runs (88 to 91 atoms): 29 to 35 s each on 16 vCPUs (AMD EPYC).", "RPBE single point on a slab in our DFT code, with a search for lower electronic states, 2 runs (88 to 91 atoms): 28 to 43 s each on 16 vCPUs (AMD EPYC).", "searches for saddles and their ends with a learned potential, and not DFT (91 atoms): 21 s on one shared H100.", "rev-vdW-DF2 force constants of an adsorbate by finite differences in our DFT code (91 atoms): 396 s on 16 vCPUs (AMD EPYC)."]}